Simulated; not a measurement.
{"formula": "LiPdRhF6", "space_group": "P-31c", "property": "relaxed structure and formation energy", "method": {"name": "r²SCAN", "program": "dft", "known_error": "On oxides and halides in our tests, it missed measured formation enthalpies by 0.07 eV per atom and volumes by 1% on average. Its competing phases and elements may have used any of our builds. Put on one zero, their energies agreed within 0.13 meV per atom in nine of ten, but about one magnetic run in fifty ended in another state."}, "notes": ["A learned potential took the relaxation's first steps, and DFT finished it. No distortion of lower symmetry was looked for, except any that an order of spins or orbitals brings, so the crystal may be unstable against one.", "The hull is built from a list of measured and predicted phases of these elements, in the same method. Most of those were relaxed by a learned potential and then loosely by DFT, which in a few left the potential's cell as it was.", "In our tests the cohesive energies of 22 transition metals missed by 0.4 eV per atom on average, and a compound carries its elements' errors in proportion.", "The formation energy is relative to bcc Li, fcc Pd (ferromagnetic in r²SCAN, unlike the real metal; the moments lower that metal by about 10 meV per Pd atom), fcc Rh and F₂ molecules.", "Our list of phases has no other structure of this formula, so none was compared.", "r²SCAN can choose the wrong magnetic order, or give one to a crystal that really has none."], "caution": "Some of these results are doubtful; see the notes after them.", "structure": {"cell": {"a": 5.126, "c": 9.314}, "sites": [["Li", "2c", "1/3", "2/3", 0.25], ["Pd", "2b", 0, 0, 0], ["Rh", "2d", "2/3", "1/3", 0.25], ["F", "12i", 0.0025, 0.3509, 0.6339]], "relaxed_in": "r²SCAN", "before_relaxation": {"source": "a calculated one from the Alexandria database", "space_group": "P-31c", "cell": {"a": 5.221, "c": 9.469}, "sites": [["Li", "2c", "1/3", "2/3", 0.25], ["Pd", "2b", 0, 0, 0], ["Rh", "2d", "2/3", "1/3", 0.25], ["F", "12i", 0.0049, 0.3521, 0.6339]]}}, "values": {"formation_energy_eV_per_atom": -2.008, "energy_above_hull_meV_per_atom": 0, "cohesive_energy_eV_per_atom": 3.83, "band_gap_eV": 1.61, "gap_is_direct": false, "least_direct_gap_eV": 1.63, "density_g_per_cm3": 5.18, "volume_Å3_per_atom": 11.77, "magnetic_order": "antiferromagnetic", "kind_of_order_is_decided_in_this_method": true, "net_moment_μB_per_formula_unit": 0.0, "dimensions_of_bonding": 3, "is_polar": false, "nearest_neighbours_Å": {"Rh–F": 1.98, "Li–F": 2.0, "Pd–F": 2.18}, "neighbours": {"Li": "6 F at 2.00 Å [LiF₆ octahedron, angles 83 to 93°]", "Pd": "6 F at 2.18 Å [PdF₆ octahedron]", "Rh": "6 F at 1.98 Å [RhF₆ octahedron, angles 84 to 93°]", "F": "1 Rh at 1.98 Å, 1 Li at 2.00 Å and 1 Pd at 2.18 Å"}, "shortest_distances_of_other_pairs_Å": {"Li–Rh": 2.96, "Li–Pd": 3.77, "Pd–Rh": 3.77}, "lowest_mixture_of_other_formulas": [{"formula": "LiRhF4", "space_group": "I4_1/a", "share_of_atoms": 0.667, "formation_energy_eV_per_atom": -2.281, "structure_is_by_analogy": true}, {"formula": "PdF2", "space_group": "Pa-3", "share_of_atoms": 0.333, "formation_energy_eV_per_atom": -1.412, "structure_is_from": "the Materials Project"}], "energy_above_that_mixture_meV_per_atom": -16}, "notes_on_the_results": {"notes": ["Through its 6 F, Li shares edges with 3 Rh, and corners with 6 Pd. Through its 6 F, Pd shares corners with 6 Li and 6 Rh. Through its 6 F, Rh shares edges with 3 Li, and corners with 6 Pd.", "The PdF₂ in the mixture lies 2 meV per atom below its usual form, which is in space group P4_2/mnm (COD 2310524).", "The relaxed crystal is itself among the listed phases, one from our own calculations.", "The band gap is indirect, from A to M. The least direct gap lies at L.", "Without a U, the gap in r²SCAN of a compound with moments on an open d shell can be several times too narrow."]}, "run_times": {"relaxation_and_ground_state": ["The learned potential PET-MAD, first guess at the structure, which DFT may not use (18 atoms): 14 s on 4 vCPUs (Intel Xeon).", "r²SCAN single point, 6 runs: from 3 s (18 atoms, 48 k-points, light settings) to 16 s (36 atoms, 32 k-points, spin-polarised, light settings) on 4 vCPUs, summing to 54 s.", "r²SCAN single point, 6 runs (spin-polarised): from 8 s (36 atoms, 24 k-points, light settings) to 23 s (72 atoms, 16 k-points, light settings) on 16 vCPUs (AMD EPYC), summing to 78 s.", "r²SCAN relaxation (18 atoms, 48 k-points, spin-polarised, 7 steps): 10 s on 16 vCPUs (AMD EPYC).", "r²SCAN single point with band energies, 2 runs (18 atoms, 256 k-points, spin-polarised): 14 s (bands at 78 k-points) and 17 s (bands at 72 k-points) on 16 vCPUs (AMD EPYC).", "Together these used 36 vCPU-minutes."]}}